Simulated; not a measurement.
{"formula": "Y2O3", "space_group": "Ia-3", "property": "point defect", "of": {"defect": "Y vacancy", "site": ["Y", "8a", 0, 0, 0]}, "method": {"name": "r²SCAN supercell at one k-point, searched from several starting structures in PBEsol, corrected for its size, and set against HSE06's band edges, with the energies of the states that are stable or nearly so from a larger supercell of 160 atoms", "program": "VASP 6.6.1, with our DFT code for the band edges and the permittivity, and pydefect 0.10.1 for the correction", "known_error": "This sort of defect wasn't checked systematically, but donors' levels deeper than 0.1 eV were 0.4 eV from measured ones on average, and anion vacancies' 0.6 eV, and localised holes were up to 0.8 eV too deep; formation energies were 0.5 eV off for Schottky and Frenkel pairs, nearly all in halides, and a like calculation of neutral oxygen vacancies was 0.8 eV off; those tests had no larger supercell."}, "notes": ["The remaining notes are on the crystal's structure and ground state.", "The gap in r²SCAN is typically 20 to 30% too narrow, by our tests."], "caution": "Some of these results are doubtful; see the notes after them.", "values": {"host_band_gap_eV": 5.65, "stable_charges": null, "transition_levels": [{"charges": "-1/-2", "above_valence_band_eV": null, "below_conduction_band_eV": null}, {"charges": "-2/-3", "above_valence_band_eV": 1.99, "below_conduction_band_eV": 3.66, "kind": "hole localised at the defect"}], "formation_energy_with_fermi_level_at_valence_band_top_eV": {"+1": 5.77, "0": 6.84, "-1": null, "-2": 9.16, "-3": 11.15}, "formation_energy_with_fermi_level_in_mid_gap_eV": 2.67, "growth_for_these_energies": {"favours_the_defect": "most", "chemical_potentials_from_elements_at_0_K_eV": {"Y": -8.03}, "in_equilibrium_with": ["O₂ gas at 1000 K and 1 bar"]}, "opposite_growth": {"chemical_potentials_from_elements_at_0_K_eV": {"Y": 0.0}, "in_equilibrium_with": ["elemental Y"], "adds_to_formation_energy_eV": 8.03}, "unpaired_electrons": {"-2": 1, "-3": 0}, "capture_of_a_carrier": {"charge_before": -2, "captures": "electron", "zero_phonon_line_eV": 3.66, "relaxation_energy_eV": 1.13, "mean_phonon_energy_meV": 49, "huang_rhys_factor": 22.9, "classical_barrier_to_nonradiative_capture_eV": 1.42, "emission_peak_if_radiative_eV": 2.54, "emission_width_at_300_K_eV": 0.64}}, "structure": {"cell": {"a": 10.61}, "sites": [["Y", "8a", 0, 0, 0], ["Y", "24d", 0.2826, 0, 0.25], ["O", "48e", 0.0983, 0.1408, 0.6299]], "relaxed_in": "r²SCAN", "starting_structure": "a measured one from the Crystallography Open Database"}, "ground_state": {"method": "r²SCAN", "program": "our DFT code", "energy_above_hull_meV_per_atom": 0, "magnetic_order": "none"}, "notes_on_the_results": {"notes": ["Charges from +3 to −3 were calculated, in a supercell of 80 atoms whose images lie 10.6 Å apart. There, at one mean-value k-point, away from Γ, VASP relaxed 109 defect structures with PBEsol, and then, with r²SCAN, the best at each charge that the defect held. A relaxation stops, often at its first step in the second functional, once it is predicted to gain under 4 meV more in the first or 8 meV in the second, and that gain is counted. One that runs out of steps may have up to 50 meV left. The size correction (after Kumagai and Oba) uses a static permittivity of 12.8. Each of two sites of Y had its own search through the charges. The numbers here are for the site Y1, on which the defect costs least in r²SCAN, to within 0.1 eV, in mid-gap.", "Aligned by the mean electrostatic potential, HSE06's valence-band top lies 0.74 eV below r²SCAN's, and its conduction-band bottom 0.24 eV above r²SCAN's, whose gap is 4.67 eV with the supercell's settings. Unless it is said below, a deep level stays put while those edges move, so its depth changes by that edge's shift.", "With r²SCAN, VASP also relaxed the states that are stable or nearly so in a larger supercell, of 160 atoms whose images lie 15.0 Å apart, and corrected them likewise. That changed their energies by +0.24 eV at +3, +0.14 eV at +1, +0.10 eV at 0, −0.01 eV at −2 with the hole trapped and −0.02 eV at −3. The results include those changes, while the structures, the relaxation that follows a capture and any other state's energy are the first cell's. Counting from the valence-band top, the first cell alone gave (+3/+1) unsettled at 0.39 eV; (+1/0) at 1.11 eV; (0/−2) unsettled at 1.21 eV; (−2/−3) at 2.00 eV. Not all of that is settled.", "The level (−1/−2) isn't given: a further hole may well be held like the one before it, but this method can't show how deeply. At the level (−2/−3) the hole is localised on a single O (one with 3 Y neighbours). Its energy is taken from the orbital that it empties, in the distorted cell with that orbital filled, since r²SCAN would spread it out, and moves with the valence-band top from r²SCAN to HSE06.", "At a charge of −3, its 6 nearest O (at first 2.28 Å away) move about 0.3 Å outwards. At a charge of 0, with one unpaired electron and 89% of the atoms' spin on three O, one O atom nearby moves 1.4 Å towards the site, and then has 1 O at 1.42 Å. At a charge of +1, one O atom nearby moves 1.6 Å towards the site, and then has 2 O at 1.49 Å. At a charge of +3, one O atom nearby moves 1.3 Å towards the site, and then has 2 O at 1.42 to 1.69 Å, while one other O atom moves 1.2 Å towards the site, and 4 atoms have between them formed 2 O–O bonds of 1.41 Å. At a charge of −2 the defect has the localised hole. 75% of its orbital is on one O. The O's 3 bonds to Y, of 2.13 to 2.24 Å, lengthen by 0.14 Å.", "At a charge of −2 the defect can capture an electron from the conduction-band bottom, which frees 3.66 eV. The atoms then move, by 2.3 amu^½ Å in mass-weighted distance, and give 1.13 eV to phonons, so the emission peaks at 2.54 eV. Of that relaxation, 0.33 eV is the correction for the cell's size, mostly for the ions' polarisation beyond it. The motion and its forces are only those within the cell. By the forces that set off that motion, the phonons' mean energy is 49 meV, and so the Huang–Rhys factor is 23. That makes the band 0.55 eV wide at half its height in the cold, and 0.64 eV at 300 K. The two states' parabolas cross 1.4 eV up, which is the classical barrier to capture without light. Any error in HSE06's gap passes into these energies. Stiff modes rule the phonons' mean energy, so the Huang–Rhys factor is a lower bound. The electron is taken from its band's edge, though by this method it first traps itself in this crystal, by perhaps 0.41 eV, which would lower the zero-phonon line by as much. In our tests in GaN, this method's emission peaks were 0.15 to 0.9 eV too low.", "At a charge of +3 and +1 at least one starting structure didn't settle, or rearranged the whole cell, and is left out. At a charge of −1 or above, the vacancy's holes can bond the anions around it in many ways. So further starting structures brought those anions together, or moved one towards the empty site. The most promising new structures, if any, were also relaxed in r²SCAN, and count where it finds them clearly lower. A still lower one isn't ruled out.", "The levels on the other site are only for information, and are from r²SCAN's energies in the first supercell, counted from HSE06's valence-band top. On Y2 it costs 0.12 eV more in mid-gap, and has (+2/+1) at 0.98 eV; (+1/0) at 0.99 eV; (0/−2) unsettled at 1.63 eV; (−2/−3) at 2.03 eV.", "These further numbers aren't settled. States at a charge of +2 and −1 aren't counted, since this method can't put a further, loosely held hole on the same footing as the trapped first one. If they are counted, then by r²SCAN's own states, at +3, +2, +1, 0, −1, −2 and −3, without the trapped one, (+3/+2) lies 0.28 eV inside the valence band, (+2/+1) lies 0.95 eV above the valence-band top, (0/−1) lies 1.28 eV above the valence-band top and (−1/−2) lies 1.39 eV above the valence-band top.", "At a charge of +3, but for the move of the valence-band top to HSE06's, holes are bound hardly more deeply than in the perfect crystal, if at all, and may lie on the host. So that charge isn't counted. A separate search, for the crystal's neutral vacancies, which our DFT code relaxed from a learned potential's guesses, found this defect lower without the larger supercell, with a formation energy at the valence-band top of 5.87 eV at a charge of 0, though perhaps on another site. So a stable charge or a level may be missing or wrong here. By this method a hole also traps itself in the perfect crystal, by 0.51 eV, so no more than the rest of its depth binds it to the defect. Whether a charge more positive than −1 is stable isn't known, since that turns on an energy that this method can't give.", "These numbers aren't settled, and are only for information. The charges that came out stable are +3, +1, 0, −2 and −3. With the Fermi level at the valence-band top, the formation energy came out at 5.10 eV at a charge of +3 and 8.91 eV or less at −1. A bound isn't a run's energy, but that of the next charge with a weakly bound carrier added. Counted from the valence-band top, the runs put the level (+3/+1) at 0.33 eV, the level (+1/0) at 1.07 eV and the level (0/−2) at 1.16 eV.", "O₂ is taken as no richer than at 1000 K and 1 bar, and all else is at 0 K. With the Fermi level less than 1.94 eV below the conduction-band bottom its energy is below zero, so it would form until it had pushed the Fermi level back.", "The size correction reaches 1.8 eV in the first supercell, so the energy at a charge of −3 is less sure. Only the nearest neighbours are listed, so longer bonds may be left out. An element's sites are numbered in the order in which the structure lists them. HSE06 often makes so wide a gap too narrow, by a few tenths of an eV or, in the widest, by over 2 eV, so levels may lie further from one edge or both than is given, and one just inside the true gap may be missed. The edges' error also passes into the formation energies of charged states, and of those with a shallow or localised carrier.", "The remaining notes are on the crystal's structure and ground state.", "Only estimates put some other structures of this formula higher, so one may still be lower. They rest partly on a stored DFT result in ABINIT's r²SCAN, shifted by a fit to the scale of our DFT code's r²SCAN, and partly on structures that a learned potential relaxed, and DFT didn't."]}, "run_times": {"this_property": ["Our DFT code, r²SCAN single point (40 atoms, 3×3×3 k-mesh): 11 s on 4 vCPUs (Intel Xeon 6975P-C).", "Our DFT code, HSE06 single point with band energies (40 atoms, 2×2×2 k-mesh, bands at 2 k-points): 1.7 min on 16 vCPUs (AMD EPYC).", "Our DFT code, r²SCAN single point with band energies (40 atoms, 32 k-points, bands at 4 k-points): 79 s on 4 vCPUs (AMD EPYC 7R43).", "Our DFT code, r²SCAN DFPT Γ-point phonons, permittivity and Born charges with their ground state (40 atoms, 3×3×3 k-mesh, further k-points of its own for the field's response): 6 s on one H100 GPU.", "pydefect, finite-size charge corrections, 132 runs: 1 to 5 s each on 4 vCPUs, summing to 5.6 min.", "Its runs, timed or not, include those on the perfect crystal, and any on an element, but not those behind its hull of competing phases."]}}